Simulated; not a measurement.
{"formula": "NaGe3P3", "space_group": "Pmc2_1", "property": "the gap's shift by zero-point motion and by warming, and its slope", "method": {"name": "the gap with temperature, starting from the crystal as relaxed in r²SCAN", "program": "VASP 6.6.1; our DFT code; the learned potential PET-OMAD; the learned potential PET-MAD", "settings": {"functional": "r2SCAN"}, "run_in": "r²SCAN", "by_quantity": ["band gap: r²SCAN's gap plus its shift to 300 K, by r²SCAN's harmonic phonons, and in part a learned potential's expansion of a structure that it relaxed and DFT didn't", "slope of the gap with temperature, zero-point shift of the gap: r²SCAN's harmonic phonons, and in part a learned potential's expansion of a structure that it relaxed and DFT didn't"], "in_general": "Second-order perturbation theory (Allen, Heine and Cardona, non-adiabatic) shifts the ground state's band edges by PBEsol's or r²SCAN's harmonic phonons, corrected for long polar waves. Thermal expansion comes from a learned potential, which relaxes the crystal itself, and its effect from the ground state's method. Anharmonicity, spin–orbit coupling and excitons are omitted. PBE's zero-point shifts mostly lie within 25% of measured ones (Miglio and others, 2020), and slopes are usually too gentle. A run that names no functional takes r²SCAN where the tool allows that for the crystal, and otherwise PBEsol. In our tests on 15 crystals, r²SCAN's zero-point shifts were 40% over measured ones at the median. PBEsol's shifts are ABINIT's or Quantum ESPRESSO 7.5's, with our own pseudopotentials. r²SCAN's are VASP's, from displaced supercells. Our scripts join the sums and work out α, the expansion, supercells' force constants and, outside ABINIT, the longest waves."}, "values": {"zero-point_shift_of_the_gap_with_r²SCAN's_phonons_in_meV": -82, "shift_of_the_gap_at_300_K_from_the_static_crystal's_with_r²SCAN's_phonons_in_meV": -179, "change_of_the_gap_with_temperature_near_300_K_with_r²SCAN's_phonons_in_meV/K": -0.472, "change_of_the_gap_with_temperature_near_300_K_at_a_fixed_lattice_with_r²SCAN's_phonons_in_meV/K": -0.491, "zero-point_shift_of_the_gap_at_a_fixed_lattice_with_r²SCAN's_phonons_in_meV": -86, "shift_of_the_gap_at_300_K_at_a_fixed_lattice_with_r²SCAN's_phonons_in_meV": -186, "band_gap_at_300_K_with_r²SCAN's_phonons_in_eV": 1.21, "Fröhlich_coupling_α_of_the_more_strongly_coupled_carrier_with_r²SCAN's_phonons": 0.6}, "structure": {"cell": {"a": 3.63, "b": 8.412, "c": 10.444}, "sites": [["Na", "2a", 0, 0.1345, 0], ["Ge", "2a", 0, 0.2053, 0.2854], ["Ge", "2a", 0, 0.502, 0.8508], ["Ge", "2b", 0.5, 0.317, 0.5853], ["P", "2a", 0, 0.2725, 0.7209], ["P", "2b", 0.5, 0.129, 0.4226], ["P", "2b", 0.5, 0.434, 0.9875]], "relaxed_in": "r²SCAN", "starting_structure": "a measured one from the Crystallography Open Database"}, "notes_on_the_results": {"notes": ["The gap with temperature, by the non-adiabatic theory of Allen, Heine and Cardona in VASP, with r²SCAN's electrons and harmonic phonons in the ground state's own cell. Between the ground state's band edges this calculation has a gap of 1.39 eV.", "At a fixed lattice, zero-point motion moves the valence edge (at the zone-boundary point k = (0, 0.5, 0)) by +38 meV and the conduction edge (at the zone-boundary point k = (0.5, 0, 0)) by −48, and so the gap by −86. At 300 K these are +88, −98 and −186 meV.", "For comparison, the long-range field of polar phonons alone would bind a hole by 15 meV (α = 0.56, with ⟨√m⟩² = 0.82 electron masses), and an electron by 11 meV (α = 0.4, with ⟨√m⟩² = 0.39 electron masses). That is Fröhlich's αħω, with ε∞ = 8.4, ε₀ = 10.8 and a mean polar phonon of 26 meV. The Born charges and ε∞ are by perturbation theory in our DFT code, with r²SCAN.", "The phonons' mean energy is 27 meV. The atoms' root mean square displacements along one axis at 0 and 300 K are, in pm: Na 7.8 and 16.2; P 5.0 and 10.3; Ge 4.3 and 10.4.", "The thermal expansion is by the quasi-harmonic approximation to first order, in the learned potential PET-OMAD, on a structure that the potential relaxed and DFT didn't. Put on the ground state's own cell, it changes the volume by +0.40% at 0 K and +0.74% at 300 K, by which temperature it has changed a by +0.45%, b by +0.48% and c by −0.19%. In r²SCAN that moves the gap by +4 and +7 meV, with a slope of +0.019 meV/K near 300 K. A second learned potential, PET-MAD, gives its own expansion, likewise of a structure that it relaxed, by which the gap in r²SCAN moves by +11 and +32 meV, with a slope of +0.088 meV/K. Such potentials' expansions are typically 10 to 20% off measurement, and they often err on which axis expands more.", "In all, the gap lies −82 meV from the static crystal's at 0 K, and −179 meV at 300 K. Near 300 K it changes by −0.472 meV/K: −0.491 by vibrations and +0.019 by expansion. With r²SCAN's static gap of 1.39 eV, that leaves 1.21 eV at 300 K.", "The phonons were calculated in one supercell, of 56 atoms and with one wave vector for its electrons, and interpolated to a mesh of 20×12×8, with a correction for longer polar waves. Halving that mesh moves the shifts at 0 and 300 K by 7 and 0 meV, and the slope by 0.03 meV/K. Another valley lies close to the valence edge, and may shift differently. The interpolation has the atoms' dipoles but not their quadrupoles, which overstates the piezoelectric coupling to sound, and can steepen the gap's fall by a few hundredths of a meV/K."], "on_the_method": {"caveats": ["A second learned potential, PET-MAD, gives its own expansion, likewise of a structure that it relaxed, by which the gap in r²SCAN moves by +11 and +32 meV, with a slope of +0.088 meV/K. Such potentials' expansions are typically 10 to 20% off measurement, and they often err on which axis expands more."]}}, "run_times": {"this_calculation": ["Our DFT code, r²SCAN single point, 8 runs (14 atoms): from 26 s (60 k-points) to 44 s (120 k-points) on 4 vCPUs (Intel Xeon), summing to 5.2 min.", "Our DFT code, r²SCAN DFPT permittivity and Born charges with their ground state (14 atoms, 60 k-points, 420-point k-mesh for the density and further k-points of its own for the field's response): 94 s on 16 vCPUs (AMD EPYC).", "The learned potential PET-OMAD, relaxation, and quasi-harmonic phonons in supercells (14-atom unit cell): 2.4 min on 4 vCPUs (Intel Xeon).", "Our DFT code, r²SCAN single point with band energies, 6 runs (14 atoms, 32 k-points, bands at 58 k-points): 7 to 10 s each on 16 vCPUs, summing to 49 s.", "Our DFT code, r²SCAN single point with band energies, 3 runs (14 atoms, 32 k-points): from 14 s (bands at 7 k-points) to 32 s (bands at 42 k-points) on 4 vCPUs (Intel Xeon), summing to 65 s.", "The learned potential PET-MAD, relaxation, and quasi-harmonic phonons in supercells (14-atom unit cell): 2.8 min on 4 vCPUs (Intel Xeon)."]}}